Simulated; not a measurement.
{"conductor": "W (bcc)", "boundary": "Σ3 (112)[1-10] symmetric tilt boundary (the coherent twin)", "disorientation_deg": 60.0, "guest": "Zn", "series": ["The resistance that guests add to the Σ3 (112)[1-10] symmetric tilt boundary of W (bcc)", "The resistance that Zn adds to conductors' grain boundaries"], "method": "Landauer transmission at zero bias between two semi-infinite perfect crystals, from plane-wave PAW DFT in our DFT code, in r²SCAN, PBEsol, LAK (the meta-GGA of Lebeda, Aschebrock and Kümmel) and PBEsol+SOC (with spin–orbit coupling), all on one structure. The junction's potential comes from a slab of 39 atoms, with about 15 Å or more of each crystal, k-points that span 38 Å or more, a Gaussian smearing of 0.1 eV and no search for lower electronic states. Each crystal's potential comes from a bulk run of its own. The plane waves fade out smoothly around 360 eV in r²SCAN, 330 eV in PBEsol, 570 eV in LAK and 330 eV in PBEsol+SOC. The conductance per area, G, is averaged over the electrons' energies at 300 K, with the atoms at rest, and is summed over 2,754 inequivalent k-points in r²SCAN, which the program refined. With G₁ and G₂ the perfect crystals' ballistic conductances, the specific resistance is 1/G − (1/G₁ + 1/G₂)/2, a formula that takes the arriving electrons' directions to be randomised. 1 fΩ m² is 10⁻¹⁵ Ω m². Those sizes and methods are of the cell with 8.13 guests per nm². The clean boundary has the same cutoffs, in its own repeat.", "structure_found_by": "The clean boundary is flat, ordered and at 0 K. 3,727 trials on interatomic potentials, ranked by the learned potential PET-MAD, proposed its forms. r²SCAN relaxed the best in a periodic bicrystal, whose boundaries are about 13 Å apart, and this is the lowest that ended soundly, or the simplest that ties with it. It was then set between two perfect crystals at r²SCAN's lattice, which were held at the offset of that bicrystal's grains, and r²SCAN relaxed the 19 Å between them again, in a slab with about 7 Å or more of each. At 1.36 guests per nm², a learned potential proposed the guest's sites, r²SCAN relaxed 3 of them, and the lowest sound one was taken. Each denser cell starts from that site in a smaller repeat, with no new search, so it needn't be the lowest form at its coverage, and whether it would form wasn't calculated. Every cell was relaxed as a bicrystal with guests at one of its two boundaries, whose grains could part and slide, and then between perfect crystals as the clean one was. The guests are an ordered array, and not a random one. The dilute guest had no moment over 0.1 μB, so no cell has spin.", "tests": "On 15 ordered grain boundaries in 11 conductors, 25 Å of each crystal in the slab changed the resistance by at most 0.5%. Relaxing a region about 10 Å thicker around each of those boundaries changed its resistance by at most 2%. As a second code, SIESTA with TBtrans repeated 200 of our smaller ordered boundaries in PBEsol, on the same structures and by the same formula. Of those, 95 had a guest, and 183 were drawn at random. It gave no result on 2 more. Our DFT code's whole resistance differed from SIESTA's by a median 1.3%, and by at most 20%. In seven null tests, in which the guest was the host's own atom in a shaken supercell, the resistance came within 1.5% of the clean boundary's, and our margin for a real change is twice that. Without the refined run, what the guests add in the main method moved by a median 0.2% of the clean boundary's resistance, and by at most 3%, in 51 cells of 19 cases. A null test at copper's coherent twin was then 3.6% off, so without that run the margin is 7% at a boundary that reflects under a tenth.", "lab_check": "We found no usable measurement of what a known amount of an impurity adds to a boundary's resistance. On elemental metals' clean boundaries this method missed its lab check, as in earlier studies, since real polycrystals resisted up to several times as much.", "the_dilute_site": {"about": "In r²SCAN, PBEsol and RPBE, on r²SCAN's structures, scaled to each method's lattice, at a fixed length and at 0 K. A negative energy favours the boundary over the guest's lowest site in the bulk. In 20 tests, twice the area moved such an energy by about 0.04 eV on average (3 to 6% of the mean size), and by 0.2 eV at most. The lab check above isn't of these energies.", "sort": "in place of W", "distance_from_the_boundary's_plane_A": 1.39, "segregation_energy_eV": {"r²SCAN": -0.34, "PBEsol": -0.26, "RPBE": -0.27}}, "by_coverage": [{"guests_per_nm2": 1.36, "guests'_spacing_along_their_rows_and_between_those_A": [9.0, 8.2], "doubts": ["Some of these results are doubtful; see the notes after them."], "results": {"r²SCAN": {"specific_resistance_fOhm_m2": 1.17, "conductance_per_fOhm_m2": 0.4233, "perfect_crystal's_ballistic_conductance_per_fOhm_m2": 0.838, "percent_of_channels_reflected": 49.5, "program's_estimate_of_the_k_sum's_error_in_the_conductance_percent": 0.8}, "PBEsol": {"specific_resistance_fOhm_m2": 1.09, "conductance_per_fOhm_m2": 0.4593, "perfect_crystal's_ballistic_conductance_per_fOhm_m2": 0.922, "percent_of_channels_reflected": 50.2, "program's_estimate_of_the_k_sum's_error_in_the_conductance_percent": 0.9}, "LAK": {"specific_resistance_fOhm_m2": 1.39, "conductance_per_fOhm_m2": 0.3629, "perfect_crystal's_ballistic_conductance_per_fOhm_m2": 0.731, "percent_of_channels_reflected": 50.4, "program's_estimate_of_the_k_sum's_error_in_the_conductance_percent": 0.9}, "PBEsol+SOC": {"specific_resistance_fOhm_m2": 1.27, "conductance_per_fOhm_m2": 0.3926, "perfect_crystal's_ballistic_conductance_per_fOhm_m2": 0.782, "percent_of_channels_reflected": 49.8, "program's_estimate_of_the_k_sum's_error_in_the_conductance_percent": 0.9}}, "clean_boundary's_specific_resistance_fOhm_m2": {"r²SCAN": 0.995, "PBEsol": 0.964, "LAK": 1.11, "PBEsol+SOC": 1.19}, "added_resistance_fOhm_m2": {"r²SCAN": 0.174, "PBEsol": 0.128, "LAK": 0.28, "PBEsol+SOC": 0.08}, "added_as_percent_of_the_clean": {"r²SCAN": 17, "PBEsol": 13, "LAK": 26, "PBEsol+SOC": 7}, "agreement": "All 4 methods with a value have it raise the resistance, by 7% to 26%.", "in_r²SCAN": {"guest's_neighbours_within_1.25_times_its_shortest_bonds_A": {"W": [2.7, 2.72, 2.73, 2.73, 2.77, 2.77, 2.82, 2.82, 3.08, 3.11, 3.11, 3.16, 3.16]}, "widening_over_the_clean_boundary_A": -0.02, "grains'_slide_from_the_start_A": 0.02, "largest_change_in_a_distance_under_3.5_A_from_the_start_A": 0.01, "guest's_Bader_charge_e": -0.07}, "notes_on_the_results": {"doubts": ["The methods differ by more than twofold on what the guest adds, so its size is unsettled.", "In r²SCAN and PBEsol and LAK and PBEsol+SOC this cell or the clean one lacks the second, refined self-consistent run, so their difference is less sure.", "In the transmission's longer slab r²SCAN leaves a force of 0.12 eV/Å on a relaxed atom."]}}, {"guests_per_nm2": 2.71, "guests'_spacing_along_their_rows_and_between_those_A": [5.3, 7.0], "doubts": ["Some of these results are doubtful; see the notes after them."], "results": {"r²SCAN": {"specific_resistance_fOhm_m2": 1.4, "conductance_per_fOhm_m2": 0.3847, "perfect_crystal's_ballistic_conductance_per_fOhm_m2": 0.837, "percent_of_channels_reflected": 54.0, "program's_estimate_of_the_k_sum's_error_in_the_conductance_percent": 0.7}, "PBEsol": {"specific_resistance_fOhm_m2": 1.29, "conductance_per_fOhm_m2": 0.4213, "perfect_crystal's_ballistic_conductance_per_fOhm_m2": 0.921, "percent_of_channels_reflected": 54.3, "program's_estimate_of_the_k_sum's_error_in_the_conductance_percent": 0.7}, "LAK": {"specific_resistance_fOhm_m2": 1.76, "conductance_per_fOhm_m2": 0.32, "perfect_crystal's_ballistic_conductance_per_fOhm_m2": 0.732, "percent_of_channels_reflected": 56.3, "program's_estimate_of_the_k_sum's_error_in_the_conductance_percent": 0.7}, "PBEsol+SOC": {"specific_resistance_fOhm_m2": 1.53, "conductance_per_fOhm_m2": 0.3561, "perfect_crystal's_ballistic_conductance_per_fOhm_m2": 0.781, "percent_of_channels_reflected": 54.4, "program's_estimate_of_the_k_sum's_error_in_the_conductance_percent": 0.8}}, "clean_boundary's_specific_resistance_fOhm_m2": {"r²SCAN": 0.995, "PBEsol": 0.964, "LAK": 1.11, "PBEsol+SOC": 1.19}, "added_resistance_fOhm_m2": {"r²SCAN": 0.409, "PBEsol": 0.325, "LAK": 0.65, "PBEsol+SOC": 0.34}, "added_as_percent_of_the_clean": {"r²SCAN": 41, "PBEsol": 34, "LAK": 59, "PBEsol+SOC": 29}, "agreement": "All 4 methods with a value have it raise the resistance, by 29% to 59%.", "in_r²SCAN": {"guest's_neighbours_within_1.25_times_its_shortest_bonds_A": {"W": [2.7, 2.71, 2.73, 2.73, 2.77, 2.77, 2.81, 2.84, 3.06, 3.1, 3.11, 3.15, 3.17]}, "widening_over_the_clean_boundary_A": -0.04, "grains'_slide_from_the_start_A": 0.03, "largest_change_in_a_distance_under_3.5_A_from_the_start_A": 0.12, "guest's_Bader_charge_e": -0.07}, "notes_on_the_results": {"doubts": ["The methods differ by more than twofold on what the guest adds, so its size is unsettled.", "In r²SCAN and PBEsol and LAK and PBEsol+SOC this cell or the clean one lacks the second, refined self-consistent run, so their difference is less sure.", "In the transmission's longer slab r²SCAN leaves a force of 0.11 eV/Å on a relaxed atom."]}}, {"guests_per_nm2": 8.13, "guests'_spacing_along_their_rows_and_between_those_A": [2.7, 4.5], "doubts": ["Some of these results are doubtful; see the notes after them."], "results": {"r²SCAN": {"specific_resistance_fOhm_m2": 1.65, "conductance_per_fOhm_m2": 0.3512, "perfect_crystal's_ballistic_conductance_per_fOhm_m2": 0.838, "percent_of_channels_reflected": 58.1, "program's_estimate_of_the_k_sum's_error_in_the_conductance_percent": 0.6}, "PBEsol": {"specific_resistance_fOhm_m2": 1.54, "conductance_per_fOhm_m2": 0.3815, "perfect_crystal's_ballistic_conductance_per_fOhm_m2": 0.921, "percent_of_channels_reflected": 58.6, "program's_estimate_of_the_k_sum's_error_in_the_conductance_percent": 0.7}, "LAK": {"specific_resistance_fOhm_m2": 1.96, "conductance_per_fOhm_m2": 0.3003, "perfect_crystal's_ballistic_conductance_per_fOhm_m2": 0.733, "percent_of_channels_reflected": 59.0, "program's_estimate_of_the_k_sum's_error_in_the_conductance_percent": 0.6}, "PBEsol+SOC": {"specific_resistance_fOhm_m2": 1.73, "conductance_per_fOhm_m2": 0.3323, "perfect_crystal's_ballistic_conductance_per_fOhm_m2": 0.782, "percent_of_channels_reflected": 57.5, "program's_estimate_of_the_k_sum's_error_in_the_conductance_percent": 0.7}}, "clean_boundary's_specific_resistance_fOhm_m2": {"r²SCAN": 0.995, "PBEsol": 0.964, "LAK": 1.11, "PBEsol+SOC": 1.19}, "added_resistance_fOhm_m2": {"r²SCAN": 0.659, "PBEsol": 0.572, "LAK": 0.86, "PBEsol+SOC": 0.54}, "added_as_percent_of_the_clean": {"r²SCAN": 66, "PBEsol": 59, "LAK": 78, "PBEsol+SOC": 46}, "agreement": "All 4 methods with a value have it raise the resistance, by 46% to 78%.", "in_r²SCAN": {"guest's_neighbours_within_1.25_times_its_shortest_bonds_A": {"W": [2.65, 2.69, 2.69, 2.76, 2.82, 2.82, 3.0, 3.08, 3.08, 3.27, 3.27], "Zn": [2.74, 2.74]}, "widening_over_the_clean_boundary_A": -0.11, "grains'_slide_from_the_start_A": 0.01, "largest_change_in_a_distance_under_3.5_A_from_the_start_A": 0.18, "guest's_Bader_charge_e": -0.03}, "notes_on_the_results": {"doubts": ["In r²SCAN and PBEsol and LAK and PBEsol+SOC this cell or the clean one lacks the second, refined self-consistent run, so their difference is less sure.", "In the transmission's longer slab r²SCAN leaves a force of 0.10 eV/Å on a relaxed atom."]}}], "the_boundary": {"about": "In r²SCAN, for the clean boundary in the periodic bicrystal. A bond joins atoms within 3.83 Å. An atom is disturbed if its neighbours lie, as a root mean square, over a tenth of the shortest bond from their places in either grain.", "lattice_constants_A": [3.169, 3.169, 3.169], "energy_J_m2": 0.831, "excess_volume_A3_per_A2": 0.09, "repeat's_area_A2": 12.3, "the_boundary's_plane_is": "a mirror", "disturbed_atoms_per_nm2": 24.4, "net_bonds_missing_per_nm2": 8.1, "shortest_distances_A": {"bicrystal": {"W–W": 2.72}, "bulk": {"W–W": 2.74}}}, "structure_at_8.13_guests_per_nm2": {"guest's_place_among_the_atoms_between_counted_from_0": 6, "repeat_in_the_plane_A": [[4.4816, 0.0, 0.0], [0.0, 2.7444, 0.0]], "lower_crystal": {"fills_the_heights_below_A": 3.287, "vectors_A": [[0.0, 2.7444, 0.0], [-4.4816, 0.0, 0.0], [2.2408, -0.9148, 1.2937]], "atoms_A": [["W", 2.24, 1.333, 6.521]]}, "atoms_between_A": [["W", 2.24, 0.419, 3.937], ["W", -0.001, 2.251, 5.224], ["W", 2.24, 1.327, 6.528], ["W", -0.001, 0.424, 7.8], ["W", 2.24, 2.231, 9.118], ["W", -0.001, 1.347, 10.357], ["Zn", 2.24, 0.607, 11.639], ["W", -0.001, 2.263, 12.956], ["W", 2.24, 0.426, 14.285], ["W", -0.001, 1.353, 15.566], ["W", 2.24, 2.259, 16.848], ["W", -0.001, 0.432, 18.148], ["W", 2.24, 1.336, 19.443], ["W", -0.001, 2.251, 20.738], ["W", 2.24, 0.426, 22.027]], "upper_crystal": {"fills_the_heights_above_A": 22.674, "vectors_A": [[0.0, -2.7444, 0.0], [4.4816, 0.0, 0.0], [-2.2408, 0.9148, 1.2937]], "atoms_A": [["W", 2.24, 1.334, 19.439]]}}, "run_times": ["r²SCAN relaxation between two leads, in our DFT code, 2 runs (25 atoms): 31 to 99 s each on 16 vCPUs (AMD EPYC, Intel Xeon 6975P-C).", "r²SCAN relaxation of a bicrystal and its third vector, in our DFT code, 2 runs (120 atoms): 79 to 101 s each on 32 vCPUs (AMD EPYC, Intel Xeon).", "r²SCAN relaxation between two leads, in our DFT code, 2 runs (75 to 150 atoms): 134 to 254 s each on 32 vCPUs (AMD EPYC, AMD EPYC 9755).", "r²SCAN transmission in our DFT code, 2 runs (117 to 234 atoms): 142 to 390 s each on one H100.", "PBEsol transmission in our DFT code (234 atoms): 4,057 s on 32 vCPUs (AMD EPYC).", "LAK transmission in our DFT code, 2 runs (117 to 234 atoms): 2,318 to 18,623 s each on 32 vCPUs (AMD EPYC).", "PBEsol+SOC transmission in our DFT code, 3 runs (39 to 234 atoms): 74 to 2,179 s each on one H100.", "r²SCAN transmission in our DFT code, 2 runs (39 atoms): 519 to 1,992 s each on 16 vCPUs (AMD EPYC, Intel Xeon).", "PBEsol transmission in our DFT code, 2 runs (39 atoms): 310 to 1,674 s each on 16 vCPUs (Intel Xeon 6975P-C, Intel Xeon Platinum 8124M).", "LAK transmission in our DFT code, 2 runs (39 atoms): 623 to 1,471 s each on 16 vCPUs (AMD EPYC 9755, Intel Xeon 6975P-C).", "r²SCAN relaxation of a bicrystal and its third vector, in our DFT code, 4 runs (20 to 60 atoms): 28 to 260 s each on 16 vCPUs (AMD EPYC, Intel Xeon Platinum 8124M).", "PBEsol transmission in our DFT code (117 atoms): 127 s on one H100.", "PBEsol+SOC transmission in our DFT code (39 atoms): 1,515 s on 32 vCPUs (AMD EPYC)."]}